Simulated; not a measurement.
{"formula": "CsErZnSe3", "space_group": "Cmcm", "property": "point defect", "of": {"defect": "Cs vacancy"}, "method": {"name": "DD-RSH-CAM supercell at one k-point, with the atoms held where r²SCAN+rVV10 left them after a search in PBEsol, and corrected for its size", "program": "VASP 6.6.1, with our DFT code for the band gap and the permittivities, and pydefect 0.10.1 for the correction"}, "notes": ["Charges from +1 to −1 were calculated, in a supercell of 48 atoms whose images lie 10.0 Å apart. There, at one mean-value k-point, away from Γ, VASP relaxed five defect structures with PBEsol, and then, with r²SCAN+rVV10, the best at each charge that the defect held. A relaxation stops, often at its first step in the second functional, once it is predicted to gain under 4 meV more in the first or 8 meV in the second, and that gain is counted. One that runs out of steps may have up to 50 meV left. The size correction (after Kumagai and Oba) uses a static permittivity of 6.7 to 12.3 by axis.", "VASP then ran DD-RSH-CAM on two of the defect's structures and on the perfect cell, with the atoms held. Those are the states that were stable in r²SCAN or might become so, and the hybrid hasn't tested any other charge. The valence-band top is the perfect cell's highest level, moved by r²SCAN's step from its k-point to the true top, and the gap of 3.6 eV is DD-RSH-CAM's by our DFT code. The 4f electrons of Er are held in the core, so any band edge, level or trapping that they would bring is left out. DD-RSH-CAM's share of exact exchange falls from 100% at short range to 20% at long range, which is the inverse of the crystal's electronic permittivity, and is half way between at 0.4 Å.", "The remaining notes are on the crystal's structure and ground state.", "Er is calculated as trivalent, with its 4f electrons held in the core, so their moment and levels are left out. Its PAW file is pslibrary's, regenerated with an added f projector that was set by agreement with VASP.", "The gap in r²SCAN+rVV10 is usually too narrow, but the 4f levels that are left out, above all Pr's and Tb's, can really lie inside a wide gap, and make the real one narrower still."], "caution": "Some of these results are doubtful; see the notes after them.", "values": {"host_band_gap_eV": 3.64, "stable_charges": [0, -1], "further_charges_may_be_stable": true, "transition_levels": [{"charges": "0/-1", "above_valence_band_eV": 0.18, "below_conduction_band_eV": 3.46}]}, "structure": {"cell": {"a": 4.092, "b": 15.799, "c": 10.8}, "sites": [["Cs", "4c", 0, 0.2587, 0.25], ["Er", "4a", 0, 0, 0], ["Zn", "4c", 0, 0.5407, 0.25], ["Se", "4c", 0, 0.946, 0.25], ["Se", "8f", 0, 0.3817, 0.5564]], "relaxed_in": "r²SCAN+rVV10", "starting_structure": "a measured one from the Crystallography Open Database"}, "ground_state": {"method": "r²SCAN+rVV10", "program": "our DFT code", "energy_above_hull_meV_per_atom": 0, "magnetic_order_without_4f_moments": "none"}, "notes_on_the_results": {"notes": ["As the Fermi level rises through the gap, the defect's charge goes from 0 to −1. (0/−1) lies 0.18 eV above the valence-band top and 3.46 eV below the conduction-band bottom. No positive state was found to be stable in the gap (but no starting structure put a second hole into the first one's distortion).", "Counting from the valence-band top, the study from r²SCAN+rVV10's energies, in HSE06's gap of 3.0 eV, has (0/−1) at 0.17 eV. That puts (0/−1) 2.87 eV below HSE06's conduction-band bottom. That study's energy at a charge of 0 isn't plain r²SCAN's, whose self-interaction tends to spread a carrier. The trapped hole's energy is taken from its orbital, as calculated in the same structure without that carrier.", "At a charge of −1, its 8 nearest Se (at first 3.60 to 3.84 Å away) move by under 0.05 Å on average, its 2 nearest Zn (at first 4.00 Å away) move by under 0.05 Å on average, and its 2 nearest Cs (at first 4.09 Å away) move about 0.2 Å inwards. At a charge of 0, with one unpaired electron and 45% of the atoms' spin on one Se, its 8 nearest Se (at first 3.60 to 3.84 Å away) move by under 0.05 Å on average, its 2 nearest Zn (at first 4.00 Å away) move about 0.05 Å outwards, and its 2 nearest Cs (at first 4.09 Å away) move about 0.15 Å inwards.", "At a charge of 0, DD-RSH-CAM leaves a force of 1.1 eV/Å, net of any in the perfect cell, on an atom, so that state might gain up to some tenths of an eV by relaxing."], "on_the_method": {"known_error": "This sort of defect wasn't checked systematically, but donors' levels deeper than 0.1 eV were 0.4 eV from measured ones on average, and anion vacancies' 0.2 eV."}}, "run_times": {"this_property": ["Our DFT code, r²SCAN DFPT permittivity and Born charges with their ground state (12 atoms, 81 k-points, 768-point k-mesh for the field's response in a reduced basis): 7.6 min on 16 vCPUs (Intel Xeon).", "Our DFT code, RPA@r²SCAN dielectric matrix at one q-point with its ground state (12 atoms, 3 k-points, 1,456 empty bands, 150 eV screening cutoff): 38 s on 16 vCPUs (AMD EPYC).", "Our DFT code, DD-RSH-CAM single point (12 atoms, 48 k-points): 2.2 min on 16 vCPUs (AMD EPYC).", "Our DFT code, DD-RSH-CAM's screened stand-in single point with band energies (12 atoms, 48 k-points, bands at 1 k-point): 3.1 min on 16 vCPUs (Intel Xeon).", "Our DFT code, r²SCAN single point, 2 runs (12 atoms): 16 s (48 k-points) and 25 s (120 k-points) on 4 vCPUs (Intel Xeon).", "Our DFT code, r²SCAN single point with band energies (12 atoms, 48 k-points, bands at 49 k-points): 9 s on 16 vCPUs (AMD EPYC).", "Our DFT code, r²SCAN single point with band energies (12 atoms, 48 k-points, bands at 8 k-points): 17 s on 4 vCPUs (Intel Xeon).", "Our DFT code, HSE06 single point with band energies (12 atoms, 48 k-points, bands at 1 k-point): 5.4 min on 16 vCPUs (Intel Xeon).", "Our DFT code, r²SCAN single point with band energies (12 atoms, 81 k-points, bands at 4 k-points): 59 s on 4 vCPUs (Intel Xeon).", "Our DFT code, r²SCAN DFPT Γ-point phonons, permittivity and Born charges with their ground state (12 atoms, 81 k-points, 768-point k-mesh for the field's response in a reduced basis): 32 min on 16 vCPUs (Intel Xeon).", "pydefect, finite-size charge corrections, 13 runs: 2 to 4 s each on 4 vCPUs (AMD EPYC), summing to 30 s.", "Its runs, timed or not, include those on the perfect crystal, and the semilocal search for the defect's structures."]}}